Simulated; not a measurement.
{"formula": "Ga4SbAs3", "space_group": "P-43m", "property": "point defect", "of": {"defect": "Mg on Ga's site"}, "method": {"name": "DD-RSH-CAM supercell at one k-point, with the atoms relaxed from where r²SCAN+rVV10 left them after a search in PBEsol, and corrected for its size, with r²SCAN+rVV10's changes of energy in a larger supercell of 96 atoms", "program": "VASP 6.6.1, with our DFT code for the band gap and the permittivities, and pydefect 0.10.1 for the correction", "known_error": "Four deep acceptors' levels were 0.4 to 1.2 eV deeper than measured; those tests had no larger supercell and no relaxation in the hybrid."}, "notes": ["Those differ slightly, which adds to the error of any difference between the runs, and can by itself fail a check.", "Only the nearest neighbours are listed, so longer bonds may be left out.", "A shallow level's depth isn't the hybrid's own, since the model takes its mass and permittivity from the study in r²SCAN.", "The remaining notes are on the crystal's structure and ground state.", "With spin–orbit coupling a gap in r²SCAN+rVV10 is usually too narrow, so it needn't be nearer the real one than the gap without."], "caution": "Some of these results are doubtful; see the notes after them.", "values": {"host_band_gap_eV": 0.91, "stable_charges": [0, -1], "transition_levels": [{"charges": "0/-1", "above_valence_band_eV": 0.03, "below_conduction_band_eV": 0.88, "kind": "shallow acceptor"}]}, "structure": {"cell": {"a": 5.764}, "sites": [["Ga", "4e", 0.2584, 0.2584, 0.2584], ["Sb", "1a", 0, 0, 0], ["As", "3c", 0, 0.5, 0.5]], "relaxed_in": "r²SCAN+rVV10", "starting_structure": "an ordered model of a disordered alloy, made by putting other elements into a structure from the Materials Project or the Crystallography Open Database and relaxing it with the learned potential PET-OMat"}, "ground_state": {"method": "r²SCAN+rVV10", "program": "our DFT code", "energy_above_hull_meV_per_atom": 29, "magnetic_order": "none"}, "notes_on_the_results": {"notes": ["Charges from +1 to −1 were calculated, in a supercell of 48 atoms whose images lie 10.0 Å apart. There, at one mean-value k-point, away from Γ, VASP relaxed eight defect structures with PBEsol, and then, with r²SCAN+rVV10, the best at each charge that the defect held. A relaxation stops, often at its first step in the second functional, once it is predicted to gain under 4 meV more in the first or 8 meV in the second, and that gain is counted. One that runs out of steps may have up to 50 meV left. The size correction (after Kumagai and Oba) uses a static permittivity of 13.4, from our DFT code's perturbation theory with r²SCAN. That functional gives this crystal a direct gap of only 0.49 eV, so the permittivity is a rough one, from a coarse k-mesh that avoids the points of high symmetry.", "VASP then relaxed the perfect cell and two of the defect's structures in DD-RSH-CAM, on the same lattice but without dispersion forces. The perfect cell's atoms moved by up to 0.01 Å, which gained 0.00 eV, and the defect's structures were given the same moves beforehand. The valence-band top is the perfect cell's highest level, moved by r²SCAN's step from its k-point to the true top. The gap of 0.91 eV is DD-RSH-CAM's by our DFT code on r²SCAN's structure, plus the 0.02 eV by which relaxing widened it at the cell's k-point. These values leave out spin–orbit coupling, which narrows the ground state's gap by 0.14 eV. DD-RSH-CAM's share of exact exchange falls from 100% at short range to 8% at long range, which is the inverse of the crystal's electronic permittivity, and is half way between at 0.4 Å.", "With r²SCAN+rVV10, VASP also relaxed the states that are stable or nearly so in a larger supercell, of 96 atoms whose images lie 14.1 Å apart, and corrected them likewise. That changed their energies by 0.00 eV at −1. DD-RSH-CAM wasn't run in that cell, and its energies at those charges are given the same changes.", "As the Fermi level rises through the gap, the defect's charge goes from 0 to −1. (0/−1) is shallow: no deeper state of its hole was found, and a hydrogen-like model with a calculated band mass of 0.37 free-electron masses binds it by roughly 0.028 eV. No positive state was found to be stable in the gap.", "Counting from the valence-band top, the study from r²SCAN+rVV10's energies, in HSE06's gap of 0.8 eV, has (0/−1) shallow, about 0.028 eV from the valence-band top by a hydrogen-like model.", "At a charge of −1, it has 3 As at 2.54 Å and 1 Sb at 2.66 Å, where Ga had 3 As at 2.47 Å and 1 Sb at 2.57 Å.", "The defect's own relaxation in DD-RSH-CAM gained 0.01 eV at 0 and 0.01 eV at −1.", "The remaining notes are on the crystal's structure and ground state.", "In r²SCAN+rVV10, a gap as narrow as this crystal's is often half the real one, or less."]}, "run_times": {"this_property": ["Our DFT code, r²SCAN DFPT permittivity and Born charges with their ground state (8 atoms, 256 k-points, further k-points of its own for the field's response): 22 s on 16 vCPUs (AMD EPYC).", "Our DFT code, RPA@r²SCAN dielectric matrix at one q-point with its ground state (8 atoms, 4 k-points, 799 empty bands, 150 eV screening cutoff): 10 s on 16 vCPUs (AMD EPYC).", "Our DFT code, DD-RSH-CAM single point (8 atoms, 5×5×5 k-mesh): 27 s on 16 vCPUs (AMD EPYC).", "Our DFT code, DD-RSH-CAM's screened stand-in single point with band energies (8 atoms, 5×5×5 k-mesh, bands at 1 k-point): 43 s on 16 vCPUs (AMD EPYC).", "Our DFT code, r²SCAN single point, 2 runs (8 atoms): 6 s (54 k-points) and 8 s (256 k-points) on 4 vCPUs (AMD EPYC).", "Our DFT code, r²SCAN single point with band energies, 3 runs (8 atoms): from 4 s (5×5×5 k-mesh, bands at 4 k-points) to 14 s (128 k-points, bands at 48 k-points) on 4 vCPUs (AMD EPYC), summing to 25 s.", "Our DFT code, HSE06 single point with band energies (8 atoms, 5×5×5 k-mesh, bands at 1 k-point): 26 s on 16 vCPUs (AMD EPYC).", "Our DFT code, r²SCAN DFPT permittivity and Born charges with their ground state (8 atoms, 54 k-points): 3.7 min on 4 vCPUs (Intel Xeon Platinum 8259CL).", "Our DFT code, r²SCAN DFPT Γ-point phonons with their ground state (8 atoms, 54 k-points): 6.3 min on 4 vCPUs (AMD EPYC 9R45).", "pydefect, finite-size charge corrections, 9 runs: 2 to 3 s each on 4 vCPUs (AMD EPYC), summing to 22 s.", "Its runs, timed or not, include those on the perfect crystal, and the semilocal search for the defect's structures."]}}